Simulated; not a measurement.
{"material": "amorphous B₀.₅Si₀.₅N₁.₁₇ on SiGe", "family": "amorphous insulators on silicon, germanium and other cubic channels", "design": {"channel": "SiGe", "host": "Si", "guest": "B", "share": 0.5, "nitrogen": 1}, "what": "one cell of amorphous B₀.₅Si₀.₅N₁.₁₇", "formula": "B33N77Si33", "method": "Quenched from the melt with the learned potential PET-MAD, which also gave the vibrations, and relaxed with its cell in r²SCAN (our DFT code). The gap with vibrations is from one snapshot, so its difference from the gap at rest is noisy. A gap is at Γ. It passes over one filled level for every 20 anions, and up to as many empty ones that are spread over fewer than ten atoms. The optical permittivity is from r²SCAN in VASP.", "check_against_measurements": {"summary": "This method failed its check, against internal photoemission from one group on 12 channels and photoemission from seven groups on silicon. Between channels, a change in the insulator's conduction edge over the channel's valence edge was 0.68 eV off (root mean square), where 0.5 was allowed and predicting no change gives 0.70. A change of insulator was 0.69 eV off for electrons, against 0.64, and 0.87 for holes, against 0.92. Without silica, both were about twice as far off as predicting no change. Against internal photoemission, the conduction edges of insulators other than silica lay 0.5 eV too low on silicon, on average, and 0.5 eV too high on germanium. Barriers for holes were 0.7 eV too high on average, and Al₂O₃'s and HfO₂'s on silicon 0.9 to 2.3 eV too high. Nine of the alloy channels weren't compared, SiGe among them. The channel's gap, which the barrier for electrons subtracts, is unchecked, as are the density, the permittivity and the bonds.", "properties": {}}, "caveats": ["By our own rule, a cell is partly crystallised if its cations' strongest Bragg peak is over half a perfect crystal's. Glassy ones have 0.15 to 0.4 of it, and some lie between.", "The hybrid's gaps of these glasses can miss those of real films by about 2 eV either way. Silica's is 9.9 eV against a measured 8.9 (Afanas'ev and Stesmans, 2000)."], "quench_ps": 13.8, "partly_crystallised": false, "density_g_cm3": 2.305, "optical_permittivity_zz": 3.617, "gap_ev": {"r2scan": 3.415, "hse06": 4.275, "dielectric_dependent_pbe0": 5.267, "dielectric_dependent_pbe0_with_vibrations": 5.278}, "cations": {"B": {"anions_around": 2.909, "median_bond_angstrom": 1.454}, "Si": {"anions_around": 4.0, "median_bond_angstrom": 1.743}}, "largest_force_left_ev_angstrom": 0.042, "structure_from_learned_potential": {"lattice_angstrom": [[11.966, 0.0, 0.0], [0.0, 11.966, 0.0], [0.0, 0.0, 11.966]], "sites_fractional": [["N", 0.5246, 0.7673, 0.36], ["N", 0.9436, 0.7981, 0.9659], ["N", 0.8295, 0.9292, 0.0556], ["Si", 0.4542, 0.3613, 0.9649], ["N", 0.4154, 0.0699, 0.9782], ["N", 0.2, 0.7305, 0.6974], ["Si", 0.6844, 0.0463, 0.6787], ["Si", 0.4732, 0.4604, 0.7152], ["N", 0.8731, 0.1016, 0.129], ["N", 0.675, 0.4506, 0.4863], ["N", 0.0069, 0.6874, 0.6124], ["N", 0.2862, 0.1808, 0.0968], ["Si", 0.4105, 0.7396, 0.0738], ["B", 0.1197, 0.4919, 0.1534], ["B", 0.4671, 0.1808, 0.9641], ["N", 0.6738, 0.3711, 0.2211], ["N", 0.1267, 0.2787, 0.3409], ["B", 0.7348, 0.9628, 0.3489], ["N", 0.7504, 0.1419, 0.5874], ["Si", 0.0438, 0.3505, 0.2453], ["Si", 0.5049, 0.5514, 0.9524], ["Si", 0.4147, 0.2287, 0.1787], ["B", 0.2806, 0.6936, 0.7815], ["N", 0.8721, 0.8043, 0.7782], ["B", 0.3409, 0.4765, 0.5201], ["Si", 0.0779, 0.7866, 0.3511], ["B", 0.5343, 0.6821, 0.2706], ["N", 0.7475, 0.7655, 0.9421], ["B", 0.8657, 0.1062, 0.5953], ["N", 0.4688, 0.2506, 0.8675], ["Si", 0.7989, 0.3475, 0.296], ["B", 0.629, 0.2705, 0.2773], ["N", 0.1997, 0.0835, 0.3893], ["N", 0.3539, 0.0288, 0.4947], ["N", 0.5864, 0.6324, 0.4921], ["N", 0.23, 0.306, 0.7461], ["B", 0.8371, 0.8295, 0.9953], ["N", 0.56, 0.0051, 0.6189], ["Si", 0.2368, 0.4268, 0.6962], ["N", 0.5031, 0.7485, 0.1756], ["Si", 0.6165, 0.4905, 0.1566], ["N", 0.9132, 0.0607, 0.7022], ["N", 0.9527, 0.7104, 0.3619], ["Si", 0.4488, 0.0856, 0.5866], ["B", 0.1263, 0.4959, 0.5244], ["N", 0.4867, 0.9739, 0.1976], ["N", 0.3141, 0.3992, 0.0049], ["N", 0.6737, 0.0755, 0.8122], ["N", 0.0333, 0.1119, 0.2559], ["Si", 0.574, 0.0549, 0.2786], ["N", 0.0058, 0.905, 0.5917], ["N", 0.7551, 0.9241, 0.6426], ["N", 0.1192, 0.3705, 0.1242], ["Si", 0.2576, 0.3349, 0.3727], ["N", 0.5308, 0.1878, 0.5083], ["B", 0.4513, 0.2395, 0.749], ["Si", 0.9492, 0.9604, 0.4476], ["N", 0.7036, 0.0055, 0.2423], ["N", 0.2329, 0.4575, 0.4645], ["Si", 0.4937, 0.9801, 0.0497], ["B", 0.9364, 0.1684, 0.2079], ["B", 0.9226, 0.9944, 0.096], ["N", 0.1938, 0.5698, 0.1054], ["B", 0.5723, 0.7447, 0.4655], ["B", 0.952, 0.7511, 0.8569], ["Si", 0.0641, 0.8599, 0.0109], ["Si", 0.2503, 0.3222, 0.1093], ["Si", 0.1074, 0.7916, 0.5913], ["N", 0.6364, 0.0128, 0.4182], ["N", 0.6993, 0.6114, 0.0954], ["N", 0.0337, 0.6659, 0.838], ["B", 0.2915, 0.1288, 0.4543], ["N", 0.6004, 0.64, 0.9081], ["B", 0.6851, 0.6724, 0.9846], ["N", 0.5487, 0.4537, 0.0402], ["N", 0.5345, 0.1911, 0.2629], ["N", 0.8296, 0.895, 0.3887], ["B", 0.168, 0.0288, 0.894], ["B", 0.7452, 0.6763, 0.1785], ["N", 0.4813, 0.3262, 0.6688], ["B", 0.4328, 0.8064, 0.8796], ["B", 0.6776, 0.8307, 0.6394], ["N", 0.4869, 0.2511, 0.0588], ["N", 0.23, 0.613, 0.868], ["N", 0.949, 0.0916, 0.5057], ["N", 0.1516, 0.7422, 0.2434], ["N", 0.1715, 0.8239, 0.4679], ["N", 0.8232, 0.5706, 0.5512], ["N", 0.2903, 0.7743, 0.1281], ["Si", 0.2487, 0.1671, 0.7448], ["Si", 0.0923, 0.6289, 0.7117], ["N", 0.1625, 0.0884, 0.6678], ["Si", 0.4506, 0.3021, 0.5254], ["N", 0.4464, 0.4353, 0.4627], ["N", 0.0408, 0.4973, 0.2475], ["B", 0.8518, 0.7813, 0.336], ["B", 0.6526, 0.0551, 0.9136], ["N", 0.3503, 0.4996, 0.6405], ["N", 0.6676, 0.7646, 0.7388], ["Si", 0.453, 0.8513, 0.2681], ["Si", 0.6739, 0.5629, 0.5814], ["Si", 0.5608, 0.5125, 0.4154], ["Si", 0.9664, 0.5589, 0.349], ["B", 0.787, 0.4915, 0.4617], ["N", 0.9151, 0.286, 0.2384], ["N", 0.3236, 0.2456, 0.4677], ["B", 0.5988, 0.9472, 0.5189], ["B", 0.0402, 0.9904, 0.2371], ["N", 0.457, 0.8504, 0.9806], ["N", 0.5838, 0.5552, 0.695], ["B", 0.3037, 0.1228, 0.9922], ["Si", 0.0399, 0.0549, 0.6276], ["B", 0.7598, 0.7802, 0.8211], ["N", 0.1152, 0.9361, 0.9066], ["N", 0.4498, 0.4706, 0.8527], ["N", 0.3296, 0.3301, 0.2405], ["N", 0.3176, 0.8736, 0.3119], ["Si", 0.7479, 0.0266, 0.1114], ["N", 0.0222, 0.5333, 0.4785], ["B", 0.1263, 0.6705, 0.9164], ["N", 0.3977, 0.6188, 0.0118], ["Si", 0.6662, 0.1662, 0.4741], ["N", 0.03, 0.9469, 0.1234], ["B", 0.2544, 0.803, 0.2361], ["N", 0.0375, 0.925, 0.3376], ["N", 0.4143, 0.735, 0.7927], ["N", 0.2323, 0.1225, 0.8897], ["N", 0.6302, 0.0318, 0.0248], ["N", 0.5612, 0.5625, 0.2764], ["Si", 0.5643, 0.6729, 0.7752], ["N", 0.1271, 0.7332, 0.0174], ["N", 0.39, 0.1429, 0.7023], ["B", 0.1188, 0.1562, 0.3321], ["N", 0.7761, 0.739, 0.2587], ["B", 0.9446, 0.6021, 0.5513], ["Si", 0.2811, 0.5393, 0.9933], ["N", 0.714, 0.2418, 0.3623], ["N", 0.8449, 0.472, 0.359], ["B", 0.1843, 0.6969, 0.1206], ["Si", 0.8879, 0.915, 0.6901], ["N", 0.6128, 0.8297, 0.5372], ["N", 0.1272, 0.5035, 0.6507], ["Si", 0.2549, 0.9447, 0.4214]]}, "structure_after_r2scan": {"lattice_angstrom": [[12.023, -0.12, -0.085], [-0.12, 11.947, 0.028], [-0.085, 0.028, 11.849]], "sites_fractional": [["N", 0.5194, 0.7612, 0.3622], ["N", 0.9447, 0.7832, 0.9799], ["N", 0.8318, 0.931, 0.0468], ["Si", 0.4489, 0.3624, 0.9648], ["N", 0.413, 0.071, 0.9785], ["N", 0.2029, 0.737, 0.695], ["Si", 0.6871, 0.0464, 0.6798], ["Si", 0.4749, 0.46, 0.7144], ["N", 0.872, 0.1023, 0.1268], ["N", 0.6761, 0.4474, 0.4877], ["N", 0.011, 0.6852, 0.6145], ["N", 0.2832, 0.1785, 0.0965], ["Si", 0.4159, 0.736, 0.0756], ["B", 0.1154, 0.4933, 0.1496], ["B", 0.4661, 0.1825, 0.967], ["N", 0.6732, 0.3688, 0.2182], ["N", 0.1252, 0.2803, 0.3448], ["B", 0.7321, 0.9599, 0.3495], ["N", 0.7525, 0.1421, 0.5873], ["Si", 0.0424, 0.3514, 0.2475], ["Si", 0.5002, 0.5528, 0.9525], ["Si", 0.4115, 0.2278, 0.1803], ["B", 0.2861, 0.6967, 0.7741], ["N", 0.8758, 0.804, 0.7853], ["B", 0.3427, 0.4781, 0.5192], ["Si", 0.0735, 0.7905, 0.3475], ["B", 0.5382, 0.6803, 0.2704], ["N", 0.7483, 0.7629, 0.9444], ["B", 0.8666, 0.1078, 0.5951], ["N", 0.4686, 0.2523, 0.869], ["Si", 0.798, 0.3466, 0.295], ["B", 0.6283, 0.2671, 0.2742], ["N", 0.1996, 0.0844, 0.3878], ["N", 0.3529, 0.0301, 0.4965], ["N", 0.5963, 0.6318, 0.4922], ["N", 0.236, 0.305, 0.7444], ["B", 0.8398, 0.8245, 0.9991], ["N", 0.5613, 0.0049, 0.6198], ["Si", 0.2408, 0.4282, 0.6969], ["N", 0.5152, 0.7479, 0.1729], ["Si", 0.6169, 0.4894, 0.1562], ["N", 0.9166, 0.0626, 0.7029], ["N", 0.9498, 0.711, 0.361], ["Si", 0.4506, 0.0854, 0.5889], ["B", 0.1283, 0.4977, 0.5243], ["N", 0.4841, 0.9702, 0.1968], ["N", 0.3089, 0.3991, 0.0049], ["N", 0.6772, 0.0826, 0.8131], ["N", 0.0312, 0.1151, 0.256], ["Si", 0.574, 0.0514, 0.2761], ["N", 0.0047, 0.9048, 0.5934], ["N", 0.757, 0.9247, 0.6478], ["N", 0.1171, 0.3704, 0.1257], ["Si", 0.2571, 0.3361, 0.3743], ["N", 0.5321, 0.189, 0.5091], ["B", 0.4518, 0.2402, 0.75], ["Si", 0.9464, 0.9609, 0.4482], ["N", 0.7037, 0.0025, 0.2409], ["N", 0.2341, 0.4585, 0.4641], ["Si", 0.4913, 0.9796, 0.0483], ["B", 0.9348, 0.1699, 0.2076], ["B", 0.9242, 0.9985, 0.0904], ["N", 0.1839, 0.5741, 0.0958], ["B", 0.5728, 0.7429, 0.4677], ["B", 0.9538, 0.7474, 0.8647], ["Si", 0.0616, 0.8641, 0.0086], ["Si", 0.2458, 0.32, 0.1095], ["Si", 0.1066, 0.7932, 0.5908], ["N", 0.6339, 0.0116, 0.4175], ["N", 0.7019, 0.606, 0.0945], ["N", 0.0383, 0.6683, 0.8415], ["B", 0.292, 0.1299, 0.4548], ["N", 0.5963, 0.6424, 0.9095], ["B", 0.6847, 0.6694, 0.9854], ["N", 0.5428, 0.4554, 0.0416], ["N", 0.5328, 0.1872, 0.2621], ["N", 0.8257, 0.8934, 0.3916], ["B", 0.1501, 0.0334, 0.8865], ["B", 0.7453, 0.6727, 0.1793], ["N", 0.4834, 0.3262, 0.6693], ["B", 0.4337, 0.8045, 0.8775], ["B", 0.6793, 0.831, 0.6406], ["N", 0.483, 0.2546, 0.0614], ["N", 0.2308, 0.6152, 0.8596], ["N", 0.9479, 0.0932, 0.5043], ["N", 0.1462, 0.7493, 0.2381], ["N", 0.1672, 0.8268, 0.4655], ["N", 0.8282, 0.5639, 0.5557], ["N", 0.3024, 0.7579, 0.1452], ["Si", 0.2508, 0.1656, 0.7439], ["Si", 0.0994, 0.6288, 0.7162], ["N", 0.1637, 0.0882, 0.6643], ["Si", 0.4518, 0.3021, 0.5256], ["N", 0.4472, 0.4364, 0.4626], ["N", 0.0388, 0.4985, 0.2457], ["B", 0.8489, 0.7806, 0.3378], ["B", 0.6531, 0.0571, 0.9138], ["N", 0.354, 0.5007, 0.6398], ["N", 0.6723, 0.7613, 0.7384], ["Si", 0.451, 0.8452, 0.2671], ["Si", 0.6795, 0.5603, 0.5844], ["Si", 0.5636, 0.5119, 0.4161], ["Si", 0.9657, 0.5595, 0.3482], ["B", 0.7885, 0.4873, 0.4636], ["N", 0.9131, 0.2866, 0.2383], ["N", 0.3247, 0.2464, 0.4683], ["B", 0.5961, 0.947, 0.5194], ["B", 0.0377, 0.9943, 0.2363], ["N", 0.4534, 0.8492, 0.9802], ["N", 0.5878, 0.5524, 0.6972], ["B", 0.3004, 0.1199, 0.992], ["Si", 0.0396, 0.0552, 0.6263], ["B", 0.7623, 0.7783, 0.8236], ["N", 0.0823, 0.9483, 0.896], ["N", 0.4463, 0.4702, 0.8515], ["N", 0.3265, 0.3272, 0.2416], ["N", 0.3191, 0.8727, 0.3172], ["Si", 0.7496, 0.0228, 0.1089], ["N", 0.0247, 0.5342, 0.478], ["B", 0.1356, 0.6814, 0.9128], ["N", 0.3934, 0.6188, 0.0085], ["Si", 0.6656, 0.1654, 0.4744], ["N", 0.0306, 0.9531, 0.1209], ["B", 0.2563, 0.7987, 0.2436], ["N", 0.0307, 0.9276, 0.3365], ["N", 0.4175, 0.7344, 0.7878], ["N", 0.2287, 0.1176, 0.8887], ["N", 0.6287, 0.0317, 0.0249], ["N", 0.5643, 0.5607, 0.276], ["Si", 0.5655, 0.6723, 0.7731], ["N", 0.1508, 0.7549, 0.0074], ["N", 0.3912, 0.1422, 0.7036], ["B", 0.1175, 0.1577, 0.3331], ["N", 0.7703, 0.7384, 0.2605], ["B", 0.9484, 0.5995, 0.5541], ["Si", 0.2757, 0.5391, 0.989], ["N", 0.7139, 0.2394, 0.3605], ["N", 0.8444, 0.471, 0.3593], ["B", 0.1876, 0.7022, 0.1173], ["Si", 0.8903, 0.9168, 0.6964], ["N", 0.6109, 0.8304, 0.5391], ["N", 0.132, 0.5039, 0.6513], ["Si", 0.2546, 0.9459, 0.4215]]}, "run_times": ["r²SCAN and HSE06 on the channel's crystal in our DFT code (8 atoms): 40 s on 16 vCPUs (AMD EPYC).", "melt, quench and vibrations of the glass with PET-MAD, 6 runs (143 atoms): 3,336 to 3,526 s each on 4 vCPUs (AMD EPYC).", "r²SCAN relaxation of the glass in our DFT code, 5 runs (143 atoms): 139 to 373 s each on 16 vCPUs (AMD EPYC, Intel Xeon).", "levels of the glass in our DFT code, once with HSE06 and twice with dielectric-dependent PBE0, 5 runs (143 atoms): 157 to 304 s each on 16 vCPUs (AMD EPYC).", "r²SCAN relaxation of the glass in our DFT code, with no result: 268 s on 16 vCPUs (AMD EPYC).", "melt and quench of the insulator on the channel with PET-MAD, 10 runs (272 atoms): 706 to 1,615 s each on 16 vCPUs (AMD EPYC, Intel Xeon).", "r²SCAN relaxation of the stack in our DFT code, 10 runs (272 atoms): 162 to 262 s each on 16 vCPUs (AMD EPYC, Intel Xeon)."]}